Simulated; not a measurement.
{"series": "Reduction of M(IV) with only water's ligands, at a net charge of +1, to M(III), with no proton", "what_changes": "the element M", "about": "These values are gathered from the members' own records, and the series may have further members that aren't given here. A pair of members is compared in the methods that have both. The methods disagree on it if two put it in opposite orders, each by more than any stated margin, and it's otherwise too close to tell if one is within that margin. Signs are counted likewise. A percentage is null where the mean size is within the margin. Agreement between methods doesn't show that they're right.", "quantities": [{"quantity": "standard potential against the hydrogen electrode, in V, with 12 outer waters", "methods_and_checks": ["Single points in def2-TZVPD and SMD water, with any CCSD(T) in a local approximation (DLPNO) and near its basis limit, on B3LYP-D4's structures and vibrations of the lowest forms that a learned potential proposed, at 25 °C. Any CCSD(T) has ωB97M-V's outer waters. All methods share their arrangements, which scatter by about 6 kJ/mol a solute, so small differences between members may be chance. Against 76 potentials that were measured, or follow from measured constants, ωB97M-V's values with 12 outer waters were 0.20 V off on average (34% of their mean size), with a mean error of +0.12. The other methods' average misses were: PBE0-D3(BJ) 0.19, r²SCAN-D4 0.31, CCSD(T) 0.08 (on 12). Between like-charged cases that differ only in the ion or the ligand, the 104 changes were off by 35% of their measured mean size, and 96% of the 83 of 0.2 V or more had the right sign. Within one oxidation state, the 46 changes were off by 14% of their measured mean size, and 100% of the 35 of 0.2 V or more had the right sign. The check of ωB97M-V, whose marks were 0.3 V, 50% and 85%, was passed."], "members": [{"member": "Ti", "note": "[Ti(OH)₃(H₂O)₃]⁺ + e⁻ ⇌ [Ti(OH)₃(H₂O)₃].", "ωB97M-V": -0.45, "PBE0-D3(BJ)": -0.5, "r²SCAN-D4": -0.98}, {"member": "V", "note": "[VO(OH)(H₂O)₄]⁺ + e⁻ ⇌ [V(OH)₃(H₂O)₃].", "ωB97M-V": 0.25, "PBE0-D3(BJ)": 0.24, "r²SCAN-D4": -0.16}, {"member": "Mo", "note": "[Mo(OH)₃(H₂O)₃]⁺ + e⁻ ⇌ [Mo(OH)₃(H₂O)₃].", "ωB97M-V": -0.4, "PBE0-D3(BJ)": -0.42, "r²SCAN-D4": -0.66}, {"member": "Ru", "note": "[Ru(OH)₃(H₂O)₃]⁺ + e⁻ ⇌ [Ru(OH)₃(H₂O)₃].", "ωB97M-V": 0.65, "PBE0-D3(BJ)": 0.45, "r²SCAN-D4": 0.06}, {"member": "Ce", "note": "[Ce(OH)₃(H₂O)₄]⁺ + e⁻ ⇌ [Ce(OH)₃(H₂O)₃] + H₂O.", "ωB97M-V": 0.63, "PBE0-D3(BJ)": 0.84, "r²SCAN-D4": -0.15}, {"member": "Ir", "note": "[Ir(OH)₃(H₂O)₃]⁺ + e⁻ ⇌ [Ir(OH)₃(H₂O)₃].", "ωB97M-V": 0.82, "PBE0-D3(BJ)": 0.68, "r²SCAN-D4": 0.36}], "agreement": {"margin": 0.05, "all methods": {"on_each_member's_sign": {"agree": 4, "disagree": 2}, "on_each_pair's_order": {"agree": 11, "disagree": 2, "too_close_to_tell": 2}}, "PBE0-D3(BJ) against ωB97M-V": {"on_each_member's_sign": {"agree": 6, "disagree": 0}, "on_each_pair's_order": {"agree": 12, "disagree": 1, "too_close_to_tell": 2}, "mean_difference": -0.035, "mean_absolute_difference_as_percent_of_the_mean_size": 19.7, "mean_absolute_difference_in_changes_between_members_as_percent_of_their_mean_size": 25.0}, "r²SCAN-D4 against ωB97M-V": {"on_each_member's_sign": {"agree": 4, "disagree": 2}, "on_each_pair's_order": {"agree": 12, "disagree": 0, "too_close_to_tell": 3}, "mean_difference": -0.505, "mean_absolute_difference_as_percent_of_the_mean_size": 94.7, "mean_absolute_difference_in_changes_between_members_as_percent_of_their_mean_size": 32.5}}}, {"quantity": "standard potential against the hydrogen electrode, in V, with no outer waters", "methods_and_checks": ["Single points in def2-TZVPD and SMD water, with any CCSD(T) in a local approximation (DLPNO) and near its basis limit, on B3LYP-D4's structures and vibrations of the lowest forms that a learned potential proposed, at 25 °C. Each species' form was chosen by ωB97M-V, allowing for outer waters, and so needn't be its lowest without them, or in another method. Against 76 potentials that were measured, or follow from measured constants, ωB97M-V's values with no outer waters were 0.47 V off on average (83% of their mean size), with a mean error of +0.43. The other methods' average misses were: PBE0-D3(BJ) 0.36, r²SCAN-D4 0.27, LC-ωPBE-D3(BJ) 0.44, CCSD(T) 0.29 (on 12). Between like-charged cases that differ only in the ion or the ligand, the 104 changes were off by 29% of their measured mean size, and 99% of the 83 of 0.2 V or more had the right sign. Within one oxidation state, the 46 changes were off by 18% of their measured mean size, and 100% of the 35 of 0.2 V or more had the right sign. The check of ωB97M-V, whose marks were 0.3 V, 50% and 85%, was missed."], "members": [{"member": "Ti", "note": "[Ti(OH)₃(H₂O)₃]⁺ + e⁻ ⇌ [Ti(OH)₃(H₂O)₃].", "ωB97M-V": -0.48, "PBE0-D3(BJ)": -0.8, "r²SCAN-D4": -1.22, "LC-ωPBE-D3(BJ)": -0.57}, {"member": "V", "note": "[VO(OH)(H₂O)₄]⁺ + e⁻ ⇌ [V(OH)₃(H₂O)₃].", "ωB97M-V": 0.22, "PBE0-D3(BJ)": -0.04, "r²SCAN-D4": -0.39, "LC-ωPBE-D3(BJ)": 0.02}, {"member": "Mo", "note": "[Mo(OH)₃(H₂O)₃]⁺ + e⁻ ⇌ [Mo(OH)₃(H₂O)₃].", "ωB97M-V": -0.5, "PBE0-D3(BJ)": -0.75, "r²SCAN-D4": -0.96, "LC-ωPBE-D3(BJ)": -0.62}, {"member": "Ru", "note": "[Ru(OH)₃(H₂O)₃]⁺ + e⁻ ⇌ [Ru(OH)₃(H₂O)₃].", "ωB97M-V": 0.74, "PBE0-D3(BJ)": 0.31, "r²SCAN-D4": -0.06, "LC-ωPBE-D3(BJ)": 0.5}, {"member": "Ce", "note": "[Ce(OH)₃(H₂O)₄]⁺ + e⁻ ⇌ [Ce(OH)₃(H₂O)₃] + H₂O.", "ωB97M-V": 0.63, "PBE0-D3(BJ)": 0.48, "r²SCAN-D4": -0.43, "LC-ωPBE-D3(BJ)": 0.86}, {"member": "Ir", "note": "[Ir(OH)₃(H₂O)₃]⁺ + e⁻ ⇌ [Ir(OH)₃(H₂O)₃].", "ωB97M-V": 0.82, "PBE0-D3(BJ)": 0.41, "r²SCAN-D4": 0.14, "LC-ωPBE-D3(BJ)": 0.52}], "agreement": {"margin": 0.05, "all methods": {"on_each_member's_sign": {"agree": 3, "disagree": 3}, "on_each_pair's_order": {"agree": 10, "disagree": 2, "too_close_to_tell": 3}}, "PBE0-D3(BJ) against ωB97M-V": {"on_each_member's_sign": {"agree": 5, "disagree": 0, "too_close_to_tell": 1}, "on_each_pair's_order": {"agree": 12, "disagree": 2, "too_close_to_tell": 1}, "mean_difference": -0.303, "mean_absolute_difference_as_percent_of_the_mean_size": 53.7, "mean_absolute_difference_in_changes_between_members_as_percent_of_their_mean_size": 18.2}, "r²SCAN-D4 against ωB97M-V": {"on_each_member's_sign": {"agree": 3, "disagree": 3}, "on_each_pair's_order": {"agree": 13, "disagree": 0, "too_close_to_tell": 2}, "mean_difference": -0.725, "mean_absolute_difference_as_percent_of_the_mean_size": 128.3, "mean_absolute_difference_in_changes_between_members_as_percent_of_their_mean_size": 34.0}, "LC-ωPBE-D3(BJ) against ωB97M-V": {"on_each_member's_sign": {"agree": 5, "disagree": 0, "too_close_to_tell": 1}, "on_each_pair's_order": {"agree": 11, "disagree": 2, "too_close_to_tell": 2}, "mean_difference": -0.12, "mean_absolute_difference_as_percent_of_the_mean_size": 34.8, "mean_absolute_difference_in_changes_between_members_as_percent_of_their_mean_size": 29.8}}}]}